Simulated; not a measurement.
{"molecule": "LaCl3(NH3)", "what": "The cross section and rate for the ionisation of amminetrichlorolanthanum by electrons, with its polarisability, in the gas", "formula": "H3Cl3LaN", "ligands": {"NH3": "ammine"}, "about": "Each species is calculated as one molecule in vacuum, in its lowest form found. Molecules are chosen to fill series, and some have never been made.", "series": ["The ions of MCl3(NH3), in the gas", "The ions of LaCl3L (L neutral), in the gas"], "method": {"structure": "The lowest form found of the neutral, a singlet, from starts that the learned potential OrbMol-v2 proposed. It was relaxed in ωB97X-D3(BJ), in PySCF.", "cross_section": "The binary-encounter-Bethe (BEB) model of Kim and Rudd (Phys. Rev. A 50, 3954), a formula with no fitted constant, on the binding and kinetic energies of Hartree–Fock orbitals from PySCF 2.15.1. Those are in def2-TZVP. The level with the largest share (95%) of the orbital that ωB97X-D3(BJ)'s ion lacks is moved to ωB97M-V's vertical ionisation energy, as is any that lies above that, and the others keep Hartree–Fock's energies, which are often too deep. The rates depend strongly on those levels, so they're rougher than the peak. It's the total over all the ions that a collision gives, but leaves out excitation followed by autoionisation. Orbitals of like energies are listed together. Atoms beyond Ne have that basis uncontracted, and SBKJC core potentials, after Huo and Kim (Chem. Phys. Lett. 319, 576). Ionisation from those cores is left out.", "on_G₀W₀'s_levels": "The same sum, on ωB97X-D3(BJ)'s orbitals in that basis, with their binding energies from PySCF's G₀W₀ (density-fitted, by analytic continuation), and with no level moved. Each estimates a band of the photoelectron spectrum, without spin–orbit coupling, though beyond about 20 eV a real band often breaks up into satellites. Levels that DFT puts deeper than 40 eV only keep DFT's energies, and are marked so. A level's make-up is Löwdin's, in the free atoms' orbitals.", "dipole_and_polarisability": "ωB97M-V without its VV10 term, in PySCF, with all electrons in x2c-TZVPPall and diffuse functions. The polarisability is the electronic part alone, from the dipole in small static fields."}, "checks_against_measurements": ["On 1 measured peak cross section of a transition metal's compound, BEB on Hartree–Fock's levels is off by 0.30 Å² (2.0%), but that is too few to judge. BEB on G₀W₀'s levels is off by 9.7%.", "The rates, and the cross sections away from the peak, aren't checked.", "On 23 measured first photoelectron bands of transition metals' compounds (mostly closed shells), G₀W₀ is off by a mean of 0.25 eV (2.6%) and at most 0.7 eV, which passes the limit of 5% that was set beforehand. Their deeper levels aren't checked.", "On 16 measured polarisabilities (of hydrides, halides, three metallocenes and OsO4), ωB97M-V is off by a mean of 0.31 Å³ (3.6%), which passes the limit of 6% that was set beforehand, as do its trends. It had no case like this one, so this counts as unchecked."], "vertical_ionisation_energy_eV": {"ωB97M-V": 10.83, "PBE0-D3(BJ)": 10.2, "r²SCAN-D4": 9.87, "B2GP-PLYP-D3(BJ)": 10.56, "CCSD(T)": 10.87}, "Hartree–Fock_orbitals_[binding_eV,kinetic_eV,electrons]": [[11.7, 23.3, 6, "moved to the ionisation energy"], [11.9, 21.6, 6], [12.5, 22.4, 4], [12.8, 23.0, 2], [15.0, 42.1, 2], [19.8, 36.2, 4], [26.6, 21.1, 4], [28.1, 14.8, 2], [28.7, 25.2, 2], [30.2, 17.7, 4], [33.8, 48.4, 2], [49.6, 17.0, 2], [425.5, 601.8, 2]], "BEB_cross_section_Å²": {"12 eV": 0.478, "15 eV": 3.25, "20 eV": 7.45, "30 eV": 12.7, "50 eV": 16.9, "70 eV": 17.6, "100 eV": 16.9, "200 eV": 13.1, "500 eV": 7.5, "1000 eV": 4.5}, "its_peak": {"eV": 70, "Å²": 17.6}, "BEB_rate_coefficient_for_Maxwellian_electrons_m³_per_s": {"kT = 2 eV": {"value": 4.3e-16, "with_the_methods'_highest_and_lowest_ionisation_energies": [4.3e-16, 6.4e-16]}, "kT = 3 eV": {"value": 3.9e-15, "with_the_methods'_highest_and_lowest_ionisation_energies": [3.9e-15, 5e-15]}, "kT = 5 eV": {"value": 2.6e-14, "with_the_methods'_highest_and_lowest_ionisation_energies": [2.6e-14, 3e-14]}, "kT = 10 eV": {"value": 1.3e-13, "with_the_methods'_highest_and_lowest_ionisation_energies": [1.3e-13, 1.4e-13]}}, "on_G₀W₀'s_levels": {"G₀W₀_levels_[binding_eV,kinetic_eV,electrons,make-up]": [[11.0, 23.2, 8, "98% Cl 3p"], [11.3, 21.6, 4, "90% Cl 3p"], [11.8, 22.6, 6, "85% Cl 3p"], [13.8, 42.6, 2, "83% N 2p"], [18.8, 36.9, 4, "66% N 2p, 31% H 1s"], [22.9, 18.8, 4, "76% Cl 3s"], [23.4, 14.8, 2, "88% Cl 3s"], [26.5, 26.4, 2, "92% La 5p"], [26.9, 20.2, 4, "78% La 5p"], [30.0, 48.1, 2, "58% N 2s, 33% H 1s"], [44.7, 17.2, 2, "98% La 5s", "DFT's"], [394.2, 601.4, 2, "100% N 1s", "DFT's"]], "BEB_cross_section_Å²": {"12 eV": 0.736, "15 eV": 3.99, "20 eV": 8.49, "30 eV": 14.3, "50 eV": 18.8, "70 eV": 19.4, "100 eV": 18.5, "200 eV": 14.2, "500 eV": 8.08, "1000 eV": 4.84}, "its_peak": {"eV": 67, "Å²": 19.4}, "BEB_rate_coefficient_for_Maxwellian_electrons_m³_per_s": {"kT = 2 eV": 5.4e-16, "kT = 3 eV": 4.7e-15, "kT = 5 eV": 3e-14, "kT = 10 eV": 1.5e-13}, "agreement": "Its first level, at 10.93 eV, is 1% above ωB97M-V's vertical ionisation energy without its spin–orbit shift. Its peak is 10% above that on Hartree–Fock's levels, and its rate at kT = 3 eV is 20% above theirs."}, "in_ωB97M-V": {"dipole_moment_D": 3.21, "mean_polarisability_Å³": 14.8}, "atoms_in_ωB97X-D3(BJ)_Å": "La 0.000 0.000 0.000; Cl 2.368 0.867 0.720; Cl -1.137 0.957 -2.162; Cl -1.253 -1.754 1.496; N -1.112 1.921 1.366; H -0.414 2.544 1.761; H -1.667 1.549 2.132; H -1.727 2.476 0.777", "run_times": ["ωB97X-D3(BJ) relaxations of a neutral species, with its vibrations, and its single points in four functionals and with spin–orbit coupling, and its ions at that structure, its Hartree–Fock orbitals and its dipole in small fields, in PySCF (8 atoms): 607 s on 8 vCPUs (AMD EPYC).", "ωB97X-D3(BJ) single points of a neutral and its cation, with the neutral's Hartree–Fock orbitals and G0W0 levels, in PySCF (8 atoms): 59 s on 4 vCPUs (Intel Xeon)."]}